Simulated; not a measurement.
{"formula": "C6H14I4N2O2Zn", "space_group": "P-1", "property": "Bader charges", "method": {"name": "r²SCAN+rVV10, with Bader's analysis of the density", "program": "our DFT code", "known_error": "In our tests on over 100 crystals, our DFT code's and VASP's mean charges of an element differed by 0.01 e in the median, and by about 0.3 e at most, in perchlorates, where our DFT code's match a calculation with all the electrons."}, "notes": ["Sites are numbered by element in the order of the structure's list, and are given only where an element's atoms differ by 0.05 e or more.", "A Bader charge is not an oxidation state: in a salt it's usually smaller, and in an alloy it also counts how the atoms share the space.", "Our own script averages the atoms' charges, and gives any maximum of the density on a bond between two like atoms of a non-metal or metalloid to those atoms.", "The values leave out spin–orbit coupling.", "The remaining notes are on the crystal's structure and ground state.", "In a crystal of molecules, the gap in r²SCAN+rVV10 was typically 35 to 45% narrower than by G₀W₀ in our tests.", "With spin–orbit coupling a gap in r²SCAN+rVV10 is usually too narrow, so it needn't be nearer the real one than the gap without."], "caution": "The crystal's structure or ground state is in some doubt; see the notes after the results.", "values": {"mean_charges_e": {"N": -1.18, "H": 0.41, "Zn": 0.8, "C": 0.09, "O": -1.23, "I": -0.57}, "charges_of_unlike_sites_e": {"H1": 0.6, "H2": 0.1, "H3": 0.52, "H4": 0.64, "H5": 0.51, "H6": 0.47, "H7": 0.47, "H8": 0.59, "H9": 0.51, "H10": 0.11, "H11": 0.48, "H12": 0.59, "H13": 0.09, "H14": 0.11, "C1": 0.01, "C2": 0.24, "C3": 0.01, "C4": 0.24, "C5": 0.01, "C6": 0.01}, "mean_basin_volumes_Å3": {"N": 12.6, "H": 3.8, "Zn": 15.3, "C": 10.9, "O": 20.0, "I": 50.8}}, "structure": {"cell": {"a": 8.35, "b": 8.526, "c": 12.107, "alpha": 92.24, "beta": 102.54, "gamma": 103.09}, "sites": [["N", "2i", 0.1625, 0.3426, -0.0026], ["N", "2i", 0.2222, 0.8068, 0.5679], ["H", "2i", 0.0955, 0.5465, 0.2317], ["H", "2i", 0.105, 0.2705, 0.436], ["H", "2i", 0.0805, 0.3718, 0.9276], ["H", "2i", -0.0754, 0.4198, 0.1861], ["H", "2i", 0.1266, 0.3798, 0.0688], ["H", "2i", 0.1624, 0.8976, 0.5455], ["H", "2i", 0.1461, 0.2184, 0.9941], ["H", "2i", 0.2909, 0.8014, 0.86], ["H", "2i", 0.263, 0.8176, 0.6559], ["H", "2i", 0.3016, 0.5409, 0.4934], ["H", "2i", 0.3253, 0.8234, 0.5316], ["H", "2i", 0.365, 0.6859, 0.7949], ["H", "2i", 0.3428, 0.6189, 0.1188], ["H", "2i", 0.3635, 0.242, 0.8794], ["Zn", "2i", 0.2683, 0.9984, 0.2542], ["C", "2i", 0.0599, 0.3714, 0.464], ["C", "2i", 0.1073, 0.6481, 0.5312], ["C", "2i", 0.1699, 0.5225, 0.4959], ["C", "2i", 0.3372, 0.4234, -0.0012], ["C", "2i", 0.4112, 0.5673, 0.0664], ["C", "2i", 0.4233, 0.3543, 0.9322], ["O", "2i", 0.0175, 0.4932, 0.1622], ["O", "2i", 0.2624, 0.7228, 0.7939], ["I", "2i", 0.0262, 0.0928, 0.6973], ["I", "2i", 0.2379, 0.9453, 0.0336], ["I", "2i", 0.3827, 0.3098, 0.3022], ["I", "2i", 0.4678, 0.8243, 0.3531]], "relaxed_in": "r²SCAN+rVV10", "starting_structure": "a measured one from the Crystallography Open Database"}, "ground_state": {"method": "r²SCAN+rVV10", "program": "our DFT code", "energy_above_hull_meV_per_atom": 95, "magnetic_order": "none"}, "notes_on_the_results": {"notes": ["The remaining notes are on the crystal's structure and ground state.", "The ground state's band edges weren't searched for again with spin–orbit coupling, so its gap with that may be too wide."]}, "run_times": {"this_property": ["Our DFT code, r²SCAN+rVV10 single point with Bader charges (58 atoms, 60 k-points): 28 s on 16 vCPUs (AMD EPYC)."]}}